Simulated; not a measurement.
{"material": "amorphous Y₀.₆Si₀.₄O₁.₇ on SiGe", "family": "amorphous insulators on silicon, germanium and other cubic channels", "design": {"channel": "SiGe", "host": "Y", "guest": "Si", "share": 0.4, "nitrogen": 0}, "what": "one cell of amorphous Y₀.₆Si₀.₄O₁.₇", "formula": "Y24O68Si16", "method": "Quenched from the melt with the learned potential PET-MAD, which also gave the vibrations, and relaxed with its cell in r²SCAN (our DFT code). The gap with vibrations is from one snapshot, so its difference from the gap at rest is noisy. A gap is at Γ. It passes over one filled level for every 20 anions, and up to as many empty ones that are spread over fewer than ten atoms. The optical permittivity is from r²SCAN in VASP.", "check_against_measurements": {"summary": "This method failed its check, against internal photoemission from one group on 12 channels and photoemission from seven groups on silicon. Between channels, a change in the insulator's conduction edge over the channel's valence edge was 0.68 eV off (root mean square), where 0.5 was allowed and predicting no change gives 0.70. A change of insulator was 0.69 eV off for electrons, against 0.64, and 0.87 for holes, against 0.92. Without silica, both were about twice as far off as predicting no change. Against internal photoemission, the conduction edges of insulators other than silica lay 0.5 eV too low on silicon, on average, and 0.5 eV too high on germanium. Barriers for holes were 0.7 eV too high on average, and Al₂O₃'s and HfO₂'s on silicon 0.9 to 2.3 eV too high. Nine of the alloy channels weren't compared, SiGe among them. The channel's gap, which the barrier for electrons subtracts, is unchecked, as are the density, the permittivity and the bonds.", "properties": {}}, "caveats": ["By our own rule, a cell is partly crystallised if its cations' strongest Bragg peak is over half a perfect crystal's. Glassy ones have 0.15 to 0.4 of it, and some lie between.", "The hybrid's gaps of these glasses can miss those of real films by about 2 eV either way. Silica's is 9.9 eV against a measured 8.9 (Afanas'ev and Stesmans, 2000)."], "quench_ps": 13.8, "partly_crystallised": false, "density_g_cm3": 4.123, "optical_permittivity_zz": 3.187, "gap_ev": {"r2scan": 4.96, "hse06": 6.013, "dielectric_dependent_pbe0": 7.358, "dielectric_dependent_pbe0_with_vibrations": 6.956}, "cations": {"Si": {"anions_around": 4.0, "median_bond_angstrom": 1.631}, "Y": {"anions_around": 6.833, "median_bond_angstrom": 2.335}}, "largest_force_left_ev_angstrom": 0.027, "structure_from_learned_potential": {"lattice_angstrom": [[11.405, 0.0, 0.0], [0.0, 11.405, 0.0], [0.0, 0.0, 11.405]], "sites_fractional": [["Y", 0.5363, 0.4591, 0.1292], ["O", 0.4889, 0.9802, 0.4405], ["O", 0.2244, 0.9903, 0.296], ["Y", 0.0091, 0.65, 0.3312], ["Si", 0.8571, 0.7174, 0.5507], ["Y", 0.2435, 0.5832, 0.9406], ["O", 0.8446, 0.3857, 0.0207], ["Y", 0.2792, 0.5032, 0.2456], ["Si", 0.4001, 0.7444, 0.1389], ["O", 0.1728, 0.192, 0.3971], ["Si", 0.1989, 0.8556, 0.2709], ["O", 0.1354, 0.7435, 0.9412], ["O", 0.3262, 0.4799, 0.5861], ["Si", 0.3239, 0.3266, 0.0438], ["Si", 0.5367, 0.1174, 0.4489], ["Si", 0.687, 0.2326, 0.6516], ["Y", 0.4481, 0.0725, 0.7262], ["O", 0.4231, 0.1995, 0.4211], ["Y", 0.701, 0.0562, 0.9236], ["O", 0.3828, 0.34, 0.1781], ["O", 0.0422, 0.5207, 0.9087], ["O", 0.1625, 0.6319, 0.6603], ["O", 0.4154, 0.3813, 0.9517], ["Y", 0.3453, 0.0092, 0.9963], ["O", 0.1012, 0.8491, 0.164], ["O", 0.443, 0.039, 0.1685], ["Si", 0.0413, 0.1255, 0.9338], ["O", 0.1066, 0.0382, 0.0208], ["O", 0.2327, 0.4472, 0.7904], ["O", 0.6768, 0.8231, 0.3505], ["O", 0.7481, 0.4927, 0.4067], ["O", 0.9384, 0.0555, 0.5215], ["O", 0.6245, 0.3379, 0.7242], ["O", 0.4609, 0.7403, 0.4816], ["Y", 0.8357, 0.1512, 0.3899], ["O", 0.918, 0.4976, 0.2454], ["O", 0.3009, 0.8842, 0.5392], ["O", 0.0911, 0.6257, 0.1361], ["O", 0.2185, 0.4243, 0.051], ["Si", 0.0659, 0.7495, 0.0647], ["O", 0.5987, 0.5749, 0.7622], ["O", 0.5342, 0.7653, 0.1799], ["O", 0.1281, 0.3483, 0.2416], ["Y", 0.3231, 0.1557, 0.2494], ["Y", 0.603, 0.9577, 0.2247], ["O", 0.8815, 0.4196, 0.7332], ["O", 0.8033, 0.6385, 0.887], ["Y", 0.7334, 0.7255, 0.0501], ["O", 0.8922, 0.812, 0.4468], ["Si", 0.4427, 0.8741, 0.5285], ["O", 0.3718, 0.6068, 0.1012], ["O", 0.9911, 0.1476, 0.2549], ["Si", 0.5363, 0.6361, 0.8781], ["O", 0.915, 0.0587, 0.911], ["O", 0.7891, 0.155, 0.0876], ["Y", 0.9743, 0.687, 0.832], ["O", 0.9409, 0.6081, 0.516], ["O", 0.7577, 0.1517, 0.7435], ["O", 0.7185, 0.6902, 0.5498], ["O", 0.5099, 0.0607, 0.8975], ["O", 0.9653, 0.3039, 0.4109], ["O", 0.8855, 0.779, 0.676], ["Si", 0.2032, 0.4972, 0.6587], ["O", 0.584, 0.1438, 0.5845], ["O", 0.7472, 0.3386, 0.227], ["O", 0.5125, 0.8944, 0.6509], ["O", 0.9361, 0.7873, 0.0176], ["O", 0.6404, 0.118, 0.3546], ["Y", 0.0223, 0.4296, 0.0881], ["Y", 0.8898, 0.4218, 0.5406], ["Y", 0.2823, 0.2787, 0.542], ["Y", 0.2657, 0.6912, 0.5016], ["O", 0.7251, 0.9232, 0.0722], ["O", 0.0849, 0.9433, 0.6844], ["Si", 0.8145, 0.8412, 0.3297], ["Y", 0.5983, 0.6414, 0.3782], ["O", 0.5822, 0.7677, 0.8969], ["Si", 0.0638, 0.2516, 0.3222], ["O", 0.1769, 0.5729, 0.3848], ["Si", 0.781, 0.4737, 0.2709], ["O", 0.0349, 0.262, 0.9709], ["O", 0.1298, 0.8089, 0.3884], ["O", 0.4018, 0.6114, 0.8453], ["Si", 0.7577, 0.2927, 0.0873], ["Y", 0.1213, 0.9992, 0.4793], ["O", 0.3502, 0.8269, 0.0388], ["Y", 0.4442, 0.4194, 0.761], ["O", 0.6945, 0.5645, 0.2002], ["O", 0.4608, 0.5285, 0.3086], ["O", 0.3879, 0.2528, 0.6924], ["O", 0.2214, 0.107, 0.6101], ["O", 0.7669, 0.2691, 0.5411], ["O", 0.8641, 0.752, 0.2323], ["O", 0.636, 0.3202, 0.0219], ["Y", 0.7378, 0.4559, 0.8602], ["O", 0.1104, 0.396, 0.6114], ["O", 0.2836, 0.0094, 0.8089], ["O", 0.2884, 0.1913, 0.0453], ["Y", 0.895, 0.0036, 0.7059], ["Y", 0.6653, 0.7784, 0.7209], ["Si", 0.1742, 0.0429, 0.7282], ["O", 0.5978, 0.565, 0.9857], ["O", 0.8321, 0.9759, 0.2894], ["O", 0.746, 0.9264, 0.7929], ["Y", 0.0471, 0.3613, 0.8045], ["O", 0.0913, 0.1435, 0.7956], ["O", 0.3094, 0.7654, 0.2556], ["Y", 0.9237, 0.9951, 0.1142]]}, "structure_after_r2scan": {"lattice_angstrom": [[11.527, 0.274, -0.203], [0.274, 10.898, 0.054], [-0.203, 0.054, 11.781]], "sites_fractional": [["Y", 0.5312, 0.451, 0.1226], ["O", 0.5065, 0.98, 0.4337], ["O", 0.228, 0.9902, 0.3065], ["Y", 0.0302, 0.6293, 0.3398], ["Si", 0.8517, 0.7142, 0.5584], ["Y", 0.2388, 0.5956, 0.9401], ["O", 0.8282, 0.3941, 0.02], ["Y", 0.2827, 0.5013, 0.2349], ["Si", 0.3973, 0.7444, 0.1328], ["O", 0.1661, 0.194, 0.4057], ["Si", 0.2033, 0.8528, 0.2757], ["O", 0.12, 0.7558, 0.9601], ["O", 0.3277, 0.481, 0.5976], ["Si", 0.3171, 0.3184, 0.0347], ["Si", 0.5263, 0.1315, 0.435], ["Si", 0.6743, 0.2204, 0.6452], ["Y", 0.4683, 0.0672, 0.7233], ["O", 0.4016, 0.2025, 0.4071], ["Y", 0.7243, 0.0485, 0.9171], ["O", 0.3782, 0.3323, 0.1647], ["O", 0.0314, 0.5364, 0.9134], ["O", 0.1695, 0.6536, 0.6326], ["O", 0.4076, 0.3678, 0.9463], ["Y", 0.3829, 0.0109, 0.9862], ["O", 0.1075, 0.8576, 0.1691], ["O", 0.4406, 0.0379, 0.1683], ["Si", 0.0132, 0.1356, 0.9175], ["O", 0.0268, 0.0236, 0.0043], ["O", 0.2241, 0.4694, 0.7885], ["O", 0.694, 0.7912, 0.3246], ["O", 0.7572, 0.4775, 0.3951], ["O", 0.9486, 0.0632, 0.515], ["O", 0.6288, 0.3257, 0.7327], ["O", 0.4783, 0.7348, 0.4732], ["Y", 0.8271, 0.1673, 0.3918], ["O", 0.9181, 0.5112, 0.233], ["O", 0.3219, 0.8897, 0.5365], ["O", 0.1088, 0.6205, 0.1514], ["O", 0.2114, 0.4234, 0.0397], ["Si", 0.0653, 0.7482, 0.0837], ["O", 0.5897, 0.5782, 0.7652], ["O", 0.5319, 0.7655, 0.1655], ["O", 0.122, 0.3332, 0.2323], ["Y", 0.308, 0.1537, 0.2413], ["Y", 0.6047, 0.9599, 0.2288], ["O", 0.8831, 0.4259, 0.7321], ["O", 0.7852, 0.6455, 0.8862], ["Y", 0.7076, 0.7224, 0.0502], ["O", 0.8411, 0.8466, 0.4896], ["Si", 0.4614, 0.8733, 0.5226], ["O", 0.3723, 0.6019, 0.0945], ["O", 0.9866, 0.1363, 0.2717], ["Si", 0.5258, 0.6418, 0.8757], ["O", 0.8987, 0.1253, 0.8334], ["O", 0.8159, 0.1468, 0.0689], ["Y", 0.9487, 0.7268, 0.863], ["O", 0.9394, 0.6159, 0.4999], ["O", 0.706, 0.092, 0.7125], ["O", 0.7251, 0.6595, 0.5695], ["O", 0.5343, 0.0576, 0.8916], ["O", 0.9629, 0.3208, 0.405], ["O", 0.8917, 0.7624, 0.6818], ["Si", 0.2005, 0.5121, 0.6556], ["O", 0.5624, 0.1728, 0.5642], ["O", 0.7821, 0.3202, 0.2253], ["O", 0.5363, 0.8888, 0.6412], ["O", 0.9261, 0.7688, 0.0569], ["O", 0.6266, 0.1463, 0.3473], ["Y", 0.0167, 0.4328, 0.08], ["Y", 0.8879, 0.4248, 0.5473], ["Y", 0.2767, 0.2829, 0.5423], ["Y", 0.2888, 0.6829, 0.4955], ["O", 0.719, 0.9221, 0.0813], ["O", 0.0869, 0.9518, 0.7017], ["Si", 0.8162, 0.8518, 0.3526], ["Y", 0.6041, 0.6228, 0.3729], ["O", 0.5722, 0.778, 0.8937], ["Si", 0.0578, 0.2504, 0.3251], ["O", 0.2019, 0.5485, 0.3882], ["Si", 0.7919, 0.4664, 0.2635], ["O", 0.0225, 0.2731, 0.9672], ["O", 0.1465, 0.7975, 0.3896], ["O", 0.3932, 0.6188, 0.8454], ["Si", 0.765, 0.285, 0.087], ["Y", 0.1311, 0.0035, 0.4863], ["O", 0.3407, 0.829, 0.0335], ["Y", 0.4393, 0.4154, 0.7653], ["O", 0.6918, 0.5525, 0.1948], ["O", 0.4665, 0.52, 0.2975], ["O", 0.3854, 0.2498, 0.6937], ["O", 0.2109, 0.1162, 0.6197], ["O", 0.771, 0.262, 0.5582], ["O", 0.923, 0.7945, 0.286], ["O", 0.6311, 0.2963, 0.0484], ["Y", 0.7428, 0.4559, 0.8506], ["O", 0.109, 0.4078, 0.6131], ["O", 0.3052, 0.0054, 0.8035], ["O", 0.2789, 0.1786, 0.0368], ["Y", 0.8947, 0.9956, 0.6834], ["Y", 0.6825, 0.7649, 0.7369], ["Si", 0.1829, 0.0488, 0.7399], ["O", 0.5885, 0.5622, 0.981], ["O", 0.7975, 0.9914, 0.304], ["O", 0.8006, 0.8913, 0.8318], ["Y", 0.0535, 0.374, 0.8062], ["O", 0.1179, 0.1523, 0.8207], ["O", 0.3148, 0.7596, 0.2489], ["Y", 0.9203, 0.9832, 0.1478]]}, "run_times": ["r²SCAN and HSE06 on the channel's crystal in our DFT code (8 atoms): 40 s on 16 vCPUs (AMD EPYC).", "melt, quench and vibrations of the glass with PET-MAD, 6 runs (108 atoms): 786 to 2,354 s each on 4 vCPUs (AMD EPYC, Intel Xeon).", "r²SCAN relaxation of the glass in our DFT code, 6 runs (108 atoms): 112 to 362 s each on 16 vCPUs (AMD EPYC, Intel Xeon).", "levels of the glass in our DFT code, once with HSE06 and twice with dielectric-dependent PBE0, 6 runs (108 atoms): 221 to 355 s each on 16 vCPUs (AMD EPYC, Intel Xeon).", "melt and quench of the insulator on the channel with PET-MAD, 10 runs (231 atoms): 892 to 1,309 s each on 16 vCPUs (AMD EPYC).", "r²SCAN relaxation of the stack in our DFT code, 10 runs (231 atoms): 173 to 556 s each on 16 vCPUs (AMD EPYC, Intel Xeon)."]}